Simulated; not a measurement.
{"formula": "Ba2Pd2Al", "space_group": "Fdd2", "property": "plasma frequency and Fermi velocity", "method": {"name": "r²SCAN", "program": "The DFT code and BoltzTraP2 26.3.1", "known_error": "In our tests on 28 metals, its plasma frequencies missed the measured ones by 13% in the median and were mostly too high, most of all in the magnets Fe and FeSn, at 1.7 and 2.6 times the measured."}, "notes": ["BoltzTraP2 interpolated the bands from 160 irreducible k-points. The sums over the Fermi surface are at 300 K, without spin–orbit coupling. The plasma frequency is Drude's, unscreened. All electrons are taken to have one mean free path λ, which isn't calculated. Correlations that make electrons heavier are left out."], "caution": "The crystal's structure or ground state is in some doubt; see the notes after the results.", "values": {"plasma_frequency_eV": 2.26, "rms_fermi_velocity_1e5_m_per_s": 2.96, "resistivity_times_mean_free_path_1e-16_ohm_m2": 30.7, "lowest_plasma_frequency_eV": 1.85, "highest_plasma_frequency_eV": 2.54, "resistivity_times_mean_free_path_along_best_axis_1e-16_ohm_m2": 26.8, "resistivity_times_mean_free_path_along_worst_axis_1e-16_ohm_m2": 43.1}, "structure": {"cell": {"a": 11.023, "b": 15.727, "c": 6.306}, "sites": [["Ba", "16b", 0.0796, 0.1995, 0], ["Pd", "16b", 0.0925, 0.13, 0.4899], ["Al", "8a", 0, 0, 0.2872]], "relaxed_in": "r²SCAN", "starting_structure": "a calculated one, made by putting other elements into a structure from the Materials Project or the Crystallography Open Database and relaxing it with the learned potential PET-OMat"}, "ground_state": {"method": "r²SCAN", "program": "dft", "energy_above_hull_meV_per_atom": 32, "magnetic_order": "none"}, "notes_on_the_results": {"notes": ["The plasma frequency is 2.54 eV along b, 2.32 along a and 1.85 along c, with a root mean square of 2.26. On their own k-mesh, these sums have 0.61 states per eV and atom at the Fermi level.", "The resistivity times λ is 26.8 × 10⁻¹⁶ Ω m² along a, 26.8 along b and 43.1 along c, with a harmonic mean of 30.7.", "The remaining notes are on the crystal's structure and ground state.", "Another structure of this formula, one from Alexandria in space group R-3m, lies 21 meV per atom below the crystal."]}, "run_times": {"this_property": ["r²SCAN single point with band energies, 3 runs (10 atoms, 160 k-points): from 15 s (bands at 70 k-points) to 44 s (bands at 320 k-points) on 16 vCPUs, summing to 77 s.", "BoltzTraP2, band interpolation and Boltzmann transport, 2 runs (10 atoms, 7 bands): 3 s (160 irreducible k-points) and 4 s (70 irreducible k-points) on 4 vCPUs (AMD EPYC).", "Together these used 21 vCPU-minutes."]}}